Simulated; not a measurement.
{"formula": "ScPdSn", "space_group": "P-62m", "property": "electric field gradients and quadrupole couplings", "method": {"name": "r²SCAN", "program": "our DFT code", "known_error": "In our tests on 74 crystals, 83 quadrupole couplings of various elements lay typically 10% from the measured ones, and within 25% four times in five, though small ones can be far off."}, "notes": ["The gradients are for atoms at rest. Vzz is the tensor's principal value of largest size. A coupling is the size of eQVzz/h, for the isotope's tabulated quadrupole moment Q (Stone, IAEA, INDC(NDS)-0833, 2021). A site's number counts its element's sites in the structure's order.", "Spin–orbit coupling is left out, which can move the gradients at and beside Sn. In our tests it moved some heavy elements' by next to nothing, and Bi's in Bi₂Se₃ by over half."], "caution": "Some of these results are doubtful; see the notes after them.", "values": {"sites": {"Sc": {"Vzz_1e21_V_per_m2": -1.13, "asymmetry": 0.25, "Vzz_axis": "at right angles to c", "isotope": "45Sc", "quadrupole_coupling_size_MHz": 6.01, "highest_NQR_line_MHz": 1.28}, "Pd1": {"Vzz_1e21_V_per_m2": 6.7, "asymmetry": 0.0, "isotope": "105Pd", "quadrupole_coupling_size_MHz": 107, "highest_NQR_line_MHz": 32.1}, "Pd2": {"Vzz_1e21_V_per_m2": 5.28, "asymmetry": 0.0, "isotope": "105Pd", "quadrupole_coupling_size_MHz": 84.2, "highest_NQR_line_MHz": 25.3}, "Sn": {"Vzz_1e21_V_per_m2": -10.3, "asymmetry": 0.89}}}, "structure": {"cell": {"a": 7.508, "c": 3.583}, "sites": [["Sc", "3f", 0.392, 0, 0], ["Pd", "1a", 0, 0, 0], ["Pd", "2d", "1/3", "2/3", 0.5], ["Sn", "3g", 0.7252, 0, 0.5]], "relaxed_in": "r²SCAN", "starting_structure": "a calculated one from the Alexandria database"}, "ground_state": {"method": "r²SCAN", "program": "our DFT code", "energy_above_hull_meV_per_atom": 0, "magnetic_order": "none"}, "notes_on_the_results": {"notes": ["The gradient at Pd1 and Pd2 is what is left of large parts that cancel. In our repeats of gradients over 0.3 × 10²¹ V/m² that passed our other checks, our DFT code's and VASP's sizes differed by over a quarter at 3 of 36 sites of Pd and 12 of 55 of Pt.", "At Pd1, Pd2 and Sn, a coarser mesh of k-points may change the gradient by up to a quarter, or by 0.04 × 10²¹ V/m² where it is small.", "Where the asymmetry is near 1, Vzz's sign and axis say little."]}, "run_times": {"this_property": ["Our DFT code, r²SCAN single point with electric field gradients (9 atoms, 2,783 k-points): 22 s on 16 vCPUs (AMD EPYC).", "Our DFT code, r²SCAN single point with electric field gradients (9 atoms, 1,458 k-points): 47 s on 4 vCPUs (AMD EPYC).", "Together these used 9.0 vCPU-minutes."]}}